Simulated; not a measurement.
{"formula": "Ta5Ga2Ge", "space_group": "I4/mcm", "property": "electric field gradients and quadrupole couplings", "method": {"name": "r²SCAN", "program": "dft", "known_error": "In our tests on 74 crystals, 83 quadrupole couplings of various elements lay typically 10% from the measured ones, and within 25% four times in five, though small ones can be far off."}, "notes": ["The gradients are for atoms at rest. Vzz is the tensor's principal value of largest size. A coupling is the size of eQVzz/h, for the isotope's tabulated quadrupole moment Q (Stone, IAEA, INDC(NDS)-0833, 2021). A site's number counts its element's sites in the structure's order.", "Spin–orbit coupling is left out, which can move the gradients at and beside Ta. In our tests it moved some heavy elements' by next to nothing, and Bi's in Bi₂Se₃ by over half."], "caution": "Some of these results are doubtful; see the notes after them.", "structure": {"cell": {"a": 10.178, "c": 5.116}, "sites": [["Ta", "4b", 0, 0.5, 0.25], ["Ta", "16k", 0.0747, 0.2219, 0], ["Ga", "8h", 0.1661, 0.6661, 0], ["Ge", "4a", 0, 0, 0.25]], "relaxed_in": "r²SCAN", "starting_structure": "a calculated one, made by putting other elements into a structure from the Materials Project or the Crystallography Open Database and relaxing it with the learned potential PET-OMat"}, "values": {"sites": {"Ta1": {"Vzz_1e21_V_per_m2": -1.58, "asymmetry": 0.0, "isotope": "181Ta", "quadrupole_coupling_size_MHz": 121, "highest_NQR_line_MHz": 25.9}, "Ta2": {"Vzz_1e21_V_per_m2": 3.58, "asymmetry": 0.16, "isotope": "181Ta", "quadrupole_coupling_size_MHz": 274, "highest_NQR_line_MHz": 58.6}, "Ga": {"Vzz_1e21_V_per_m2": 5.98, "asymmetry": 0.27, "Vzz_axis": "along c", "isotope": "69Ga", "quadrupole_coupling_size_MHz": 24.7, "highest_NQR_line_MHz": 12.5}, "Ge": {"Vzz_1e21_V_per_m2": 9.49, "asymmetry": 0.0, "isotope": "73Ge", "quadrupole_coupling_size_MHz": 45.0, "highest_NQR_line_MHz": 7.49}}}, "ground_state": {"method": "r²SCAN", "program": "dft", "energy_above_hull_meV_per_atom": 43, "magnetic_order": "none"}, "notes_on_the_results": {"notes": ["By Löwdin's projections, Ga's p orbital along the axis of Vzz holds 0.83 electrons, and the two across it 0.91 each on average. These counts move charge from anions to cations, so they compare only between sites with like neighbours, and to about 0.03 electron. In our tests an imbalance of under 0.2 electron followed the gradient poorly.", "At Ta1, Ta2 and Ge, a coarser mesh of k-points may change the gradient by up to a quarter, or by 0.04 × 10²¹ V/m² where it is small.", "The remaining notes are on the crystal's structure and ground state.", "Another structure of this formula, one built by analogy with a form of Nb₅Ga₂Ge, in space group I4/mcm too but with its atoms arranged differently, lies 43 meV per atom below the crystal."]}, "run_times": {"this_property": ["r²SCAN single point with electric field gradients (16 atoms, 1,029 k-points): 9 s on 16 vCPUs (AMD EPYC).", "r²SCAN single point with electric field gradients (16 atoms, 320 k-points): 51 s on 4 vCPUs (Intel Xeon).", "r²SCAN single point (16 atoms, 320 k-points): 74 s on 4 vCPUs (Intel Xeon).", "Together these used 11 vCPU-minutes."]}}